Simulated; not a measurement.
{"formula": "LaNiGe3", "space_group": "I4mm", "property": "optical response and colour of a metal", "method": {"name": "r²SCAN", "program": "dft", "known_error": "In our tests on 21 metals, its reflectance near 633 nm missed the measured one by 4 percentage points in the median, but by 19 to 28 in copper, TiN and AuAl₂, and in an earlier test by 38 in VN."}, "notes": ["The spectrum is that of independent particles, without local fields or spin–orbit coupling. The free electrons' damping isn't calculated, but taken as 0.1 eV. The transitions between bands are smeared by 0.1 eV, and their lifetimes, which would smooth peaks and dips, are left out.", "A reflectance is a flat surface's at normal incidence, and the colour is that of its mirror reflection in daylight. They and ε are means over polarisations. The film is free-standing and has that mean ε, and the sunlight is AM1.5G. The sphere is far smaller than the wavelength, and a value for a range is a mean over photon energy.", "r²SCAN misplaces the f levels of La, so the transitions from or to them are unreliable.", "The lowest plasmon is taken as the first energy at which ε₁ rises through zero with an ε₂ under 2, or under 5 if that zero is sharp. The strongest peak of energy loss can lie far higher. Over 8 eV ε₁ often grazes zero, so the plasmon can be many eV wide, and another zero could have counted. Its energy hasn't been tested against measurement."], "caution": "The crystal's structure or ground state is in some doubt; see the notes after the results.", "values": {"unscreened_plasma_energy_of_free_electrons_eV": 4.56, "least_unscreened_plasma_energy_over_polarisations_eV": 2.6, "polarisation_of_plasmon_and_onset": "across c", "lowest_plasmon_eV": 15.51, "interband_onset_eV": null, "reflectance_percent": {"450 nm": 54, "550 nm": 59, "633 nm": 60, "650 nm": 61}, "permittivity_at_633_nm": {"ε1": -1.6, "ε2": 27}, "interband_ε2": {"0.5 eV": 44, "0.75 eV": 31, "1 eV": 36, "1.25 eV": 31, "1.5 eV": 37, "2 eV": 26, "3 eV": 18, "5 eV": 11}, "plasmonic_quality_−ε1/ε2_at_633_nm": 0.06, "colour_CIELAB": {"L*": 81, "a*": 0, "b*": 4, "C*": 4}, "sunlight_absorbed_by_an_opaque_piece_percent": 40, "daylight_through_a_10_nm_film_percent": 18, "width_of_hyperbolic_range_eV": 0.0, "absorption_of_a_small_sphere_in_water_um2_per_um3": {"400 to 700 nm": 12, "700 to 1350 nm": 3.7}, "mean_interband_ε2_from_800_to_2500_nm": 35}, "structure": {"cell": {"a": 4.407, "c": 9.68}, "sites": [["La", "2a", 0, 0, 0], ["Ni", "2a", 0, 0, 0.338], ["Ge", "2a", 0, 0, 0.5808], ["Ge", "4b", 0, 0.5, 0.242]], "relaxed_in": "r²SCAN", "starting_structure": "a calculated one from the Materials Project"}, "ground_state": {"method": "r²SCAN", "program": "dft", "energy_above_hull_meV_per_atom": 12, "magnetic_order": "none"}, "notes_on_the_results": {"notes": ["The free electrons' plasma energy is 4.56 eV (5.3 across c and 2.6 along c). The plasmon is given for light polarised across c, where the crystal conducts best. That polarisation's ε₁ first rises through zero at 1.13 eV, but with an ε₂ of 34 that is too damped to count as a plasmon. The lowest zero that is sharp, or has little loss, is the plasmon at 15.51 eV.", "Up to 8 eV, the mean ε₂ of the transitions between bands has local peaks of 44 at 0.5 eV and 37 at 1.5 eV. For light polarised across c, the ε₂ of the transitions between bands is already over 1 at 0.3 eV, the lowest energy that is looked at, so no onset is given. A clear window, in which it stays under 1 just above the plasmon, is looked for only where the plasmon lies under 5 eV.", "At 633 nm, by axis, ε is −4.6 + 25i across c and 4.6 + 31i along c. Depending on the polarisation, it reflects 61% across c and 58% along c, a contrast of 3 points.", "The absorption of a small sphere of it in water has no strong, clear peak between 0.5 and 5 eV, but rises to 49 μm² per μm³ by 5 eV. The sphere's plasmon needs ε₁ near −3.5 and a small ε₂.", "From 0.35 eV to 1.13 eV, ε₁ is negative for one polarisation and positive for another, and that is the widest of several such stretches. But to count as hyperbolic it has to be larger in size than ε₂ in both, and no such range is 0.05 eV wide. Within that stretch it comes nearest at 0.60 eV, where ε is −47 + 59i across c and 25 + 25i along c.", "The remaining notes are on the crystal's structure and ground state.", "Learned potentials relaxed some other structures of this formula and put them higher, and DFT didn't calculate them, so one may still be lower."]}, "run_times": {"this_property": ["r²SCAN single point with independent-particle optics (5 atoms, 600 k-points, 82 bands, k·p interpolation between the k-points): 69 s on 4 vCPUs (AMD EPYC)."]}}